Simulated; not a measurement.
{"formula": "La3Pd4P4", "space_group": "Immm", "property": "plasma frequency and Fermi velocity", "method": {"name": "r²SCAN", "program": "The DFT code and BoltzTraP2 26.3.1", "known_error": "In our tests on 28 metals, its plasma frequencies missed the measured ones by 13% in the median and were mostly too high, most of all in the magnets Fe and FeSn, at 1.7 and 2.6 times the measured."}, "notes": ["BoltzTraP2 interpolated the bands from 1149 irreducible k-points. The sums over the Fermi surface are at 300 K, without spin–orbit coupling. The plasma frequency is Drude's, unscreened. All electrons are taken to have one mean free path λ, which isn't calculated. Correlations that make electrons heavier are left out."], "values": {"plasma_frequency_eV": 2.44, "rms_fermi_velocity_1e5_m_per_s": 3.7, "resistivity_times_mean_free_path_1e-16_ohm_m2": 31.8, "lowest_plasma_frequency_eV": 1.11, "highest_plasma_frequency_eV": 2.9, "resistivity_times_mean_free_path_along_best_axis_1e-16_ohm_m2": 21.8, "resistivity_times_mean_free_path_along_worst_axis_1e-16_ohm_m2": 138}, "structure": {"cell": {"a": 4.201, "b": 4.19, "c": 24.479}, "sites": [["La", "2a", 0, 0, 0], ["La", "4j", 0.5, 0, 0.3504], ["Pd", "4i", 0, 0, 0.2506], ["Pd", "4j", 0.5, 0, 0.0949], ["P", "4i", 0, 0, 0.4528], ["P", "4j", 0.5, 0, 0.1929]], "relaxed_in": "r²SCAN", "starting_structure": "a calculated one from the Alexandria database"}, "ground_state": {"method": "r²SCAN", "program": "dft", "energy_above_hull_meV_per_atom": 39, "magnetic_order": "none"}, "notes_on_the_results": {"notes": ["The plasma frequency is 2.90 eV along b, 2.86 along a and 1.11 along c, with a root mean square of 2.44. On their own k-mesh, these sums have 0.32 states per eV and atom at the Fermi level.", "The resistivity times λ is 21.8 × 10⁻¹⁶ Ω m² along b, 24.3 along a and 138 along c, with a harmonic mean of 31.8."]}, "run_times": {"this_property": ["r²SCAN single point with band energies, 7 runs (11 atoms, 200 k-points): from 12 s (bands at 82 k-points) to 42 s (bands at 1,149 k-points) on 16 vCPUs (AMD EPYC), summing to 2.7 min.", "BoltzTraP2, band interpolation and Boltzmann transport, 4 runs (11 atoms, 5 bands): from 2 s (82 irreducible k-points) to 7 s (1,149 irreducible k-points) on 4 vCPUs (AMD EPYC), summing to 14 s.", "Together these used 44 vCPU-minutes."]}}